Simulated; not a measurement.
{"formula": "La2Rh4GeSb3", "space_group": "P-4m2", "property": "orbital make-up of the electronic states", "method": {"name": "r²SCAN, with Löwdin's projections of the states", "program": "our DFT code", "known_error": "In our tests on 61 crystals, our DFT code and VASP agreed within 0.05 eV on a centre and 1 point on a share nine times in ten, but another choice of orbitals often changes a share by 10 to 60% of itself, and typically moves a centre by 0.1 eV, or by 0.3 for an early metal's d and 0.7 for a metal's p."}, "notes": ["Our DFT code projects the states on free atoms' orbitals, made orthogonal by Löwdin's method, and our own script averages over energy, so counts and shares are approximate.", "A shell's centre is the mean energy of the middle 80% of its filled states, over all its element's atoms, and its marks are the means around their 10% and 90% points. Its count includes its share of the bonds, so a formally empty shell has one too.", "Energies are from the Fermi level, and states are counted down to −12 eV, or −17 for La 5d, Ge 4s, Ge 4p, Sb 5s and Sb 5p. A shell may have gaps between its marks, so its centre is a mean and needn't be a level. Weight in a distant band can pull a mark far out, and the centre too.", "Densities of states are of both spins, and are converged to about 5%, except beside narrow peaks and in dips. Those at the Fermi level are averaged over about 0.1 eV, so beside a steep edge they take in its tail.", "The rest of the states lies in shells that aren't named, such as most elements' outer s, or in no orbital, as between the atoms. Most metals' empty p shells aren't projected on, so their neighbours' counts and shares take in part of that weight.", "The d shell of La is wide enough to take in part of the neighbours' states, so its weight in the filled states and at the Fermi level can be too high.", "The f shell of La is empty in the free atom, so its count is mixed in from other states, and its weight in the filled states and at the Fermi level depends much on the projection.", "These states are calculated without spin–orbit coupling, which would split Sb 5p.", "The remaining notes are on the crystal's structure and ground state.", "The magnetic orders were compared without spin–orbit coupling, which is strong on Rh, and can change which is lowest."], "caution": "The crystal's structure or ground state is in some doubt; see the notes after the results.", "values": {"filled_shells": {"La 5d": {"electrons_per_atom": 2.2, "centre_eV": -2.46, "lower_mark_eV": null, "upper_mark_eV": -0.3}, "La 4f": {"electrons_per_atom": 0.2, "centre_eV": -1.83, "lower_mark_eV": -5.0, "upper_mark_eV": -0.3}, "Rh 4d": {"electrons_per_atom": 8.4, "centre_eV": -2.67, "lower_mark_eV": -4.6, "upper_mark_eV": -1.1}, "Ge 4s": {"electrons_per_atom": 1.4, "centre_eV": -8.84, "lower_mark_eV": -10.5, "upper_mark_eV": -4.3}, "Ge 4p": {"electrons_per_atom": 2.7, "centre_eV": -3.23, "lower_mark_eV": -6.3, "upper_mark_eV": -0.6}, "Sb 5s": {"electrons_per_atom": 1.5, "centre_eV": -10.24, "lower_mark_eV": -11.0, "upper_mark_eV": -6.4}, "Sb 5p": {"electrons_per_atom": 3.3, "centre_eV": -3.81, "lower_mark_eV": -5.4, "upper_mark_eV": -0.9}}, "states_at_the_fermi_level_per_eV_per_atom": 0.5, "mean_states_per_eV_per_atom_in_ranges_from_the_fermi_level": {"−1.5 to 0 eV": 0.66, "−0.3 to 0 eV": 0.54, "0 to 0.3 eV": 0.57, "0 to 1.5 eV": 0.43}, "shares_at_the_fermi_level_percent": {"Rh 4d": 40, "La 5d": 25, "Sb 5p": 19, "Ge 4p": 6, "La 4f": 3, "Sb 5s": 1, "Ge 4s": 1, "the rest": 5}, "states_at_the_fermi_level_per_eV_per_atom_of_its_element": {"La 5d": 0.63, "La 4f": 0.084, "Rh 4d": 0.5, "Ge 4s": 0.034, "Ge 4p": 0.31, "Sb 5s": 0.018, "Sb 5p": 0.32}}, "structure": {"cell": {"a": 4.486, "c": 10.439}, "sites": [["La", "2g", 0, 0.5, 0.2578], ["Rh", "1a", 0, 0, 0], ["Rh", "1b", 0.5, 0.5, 0], ["Rh", "2g", 0, 0.5, 0.6172], ["Ge", "1c", 0.5, 0.5, 0.5], ["Sb", "1d", 0, 0, 0.5], ["Sb", "2g", 0, 0.5, 0.8659]], "relaxed_in": "r²SCAN", "starting_structure": "a calculated one from the Alexandria database"}, "ground_state": {"method": "r²SCAN", "program": "our DFT code", "energy_above_hull_meV_per_atom": 13, "magnetic_order": "ferromagnetic", "kind_of_order_is_decided_in_this_method": false}, "notes_on_the_results": {"notes": ["Part of La 5d lies far down, among the s bands, which pull its lower mark down to −7.7 eV, so that isn't given as a value.", "Within 1.5 eV of the Fermi level the density of states, per eV and atom and averaged over about 0.1 eV, is highest (0.80) at the lower end of that range. Within 1.5 eV of the Fermi level it is lowest (0.31) at +1.30 eV.", "The remaining notes are on the crystal's structure and ground state.", "The magnetic order is undecided, since the lowest states are too close to rank with confidence. DFT often gives a metal weak moments that the real one lacks, so this one's may not be real."]}, "run_times": {"this_property": ["Our DFT code, r²SCAN single point with density of states (10 atoms, 256 k-points, 1,575-point k-mesh for the density of states, spin-polarised): 84 s on 16 vCPUs (AMD EPYC)."]}}